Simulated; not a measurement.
{"formula": "Ni2InSn", "space_group": "Pmmn", "property": "optical response and colour of a metal", "method": {"name": "r²SCAN", "program": "dft", "known_error": "In our tests on 21 metals, its reflectance near 633 nm missed the measured one by 4 percentage points in the median, but by 19 to 28 in copper, TiN and AuAl₂, and in an earlier test by 38 in VN."}, "notes": ["The spectrum is that of independent particles, without local fields or spin–orbit coupling. The free electrons' damping isn't calculated, but taken as 0.1 eV. The transitions between bands are smeared by 0.1 eV, and their lifetimes, which would smooth peaks and dips, are left out.", "A reflectance is a flat surface's at normal incidence, and the colour is that of its mirror reflection in daylight. They and ε are means over polarisations. The film is free-standing and has that mean ε, and the sunlight is AM1.5G. The sphere is far smaller than the wavelength, and a value for a range is a mean over photon energy. The dip is the lowest clear local minimum from 390 to 750 nm, and its place is only rough.", "The lowest plasmon is taken as the first energy at which ε₁ rises through zero with an ε₂ under 2, or under 5 if that zero is sharp. The strongest peak of energy loss can lie far higher. Over 8 eV ε₁ often grazes zero, so the plasmon can be many eV wide, and another zero could have counted. Its energy hasn't been tested against measurement."], "structure": {"origin_choice": 2, "cell": {"a": 3.985, "b": 5.045, "c": 6.825}, "sites": [["Ni", "4e", 0.25, 0.5015, 0.2412], ["In", "2a", 0.25, 0.25, 0.5813], ["Sn", "2b", 0.25, 0.75, 0.91]], "relaxed_in": "r²SCAN", "starting_structure": "a calculated one from the Alexandria database"}, "values": {"unscreened_plasma_energy_of_free_electrons_eV": 6.77, "least_unscreened_plasma_energy_over_polarisations_eV": 5.29, "polarisation_of_plasmon_and_onset": "along a", "lowest_plasmon_eV": 14.07, "interband_onset_eV": null, "reflectance_percent": {"450 nm": 49, "550 nm": 52, "633 nm": 62, "650 nm": 63}, "permittivity_at_633_nm": {"ε1": -7.8, "ε2": 11}, "dip_in_reflectance": {"wavelength_nm": 510, "reflectance_percent": 48}, "interband_ε2": {"0.5 eV": 23, "0.75 eV": 33, "1 eV": 23, "1.25 eV": 18, "1.5 eV": 18, "2 eV": 10, "3 eV": 14, "5 eV": 6.1}, "plasmonic_quality_−ε1/ε2_at_633_nm": 0.69, "colour_CIELAB": {"L*": 78, "a*": 6, "b*": 5, "C*": 8}, "sunlight_absorbed_by_an_opaque_piece_percent": 34, "daylight_through_a_10_nm_film_percent": 37, "width_of_hyperbolic_range_eV": 0.0, "absorption_of_a_small_sphere_in_water_um2_per_um3": {"400 to 700 nm": 17, "700 to 1350 nm": 5.2}, "mean_interband_ε2_from_800_to_2500_nm": 23}, "ground_state": {"method": "r²SCAN", "program": "dft", "energy_above_hull_meV_per_atom": 107, "magnetic_order": "none"}, "notes_on_the_results": {"notes": ["The free electrons' plasma energy is 6.77 eV (7.7 along a, 5.3 along b and 7.1 along c). The plasmon is given for light polarised along a, where the crystal conducts best. With the transitions between bands, the lowest plasmon lies at 14.07 eV, where that polarisation's ε₁ rises through zero and ε₂, with the free electrons' part, is 0.75.", "Up to 8 eV, the mean ε₂ of the transitions between bands has a local peak of 15 at 3.4 eV. For light polarised along a, the ε₂ of the transitions between bands is already over 1 at 0.3 eV, the lowest energy that is looked at, so no onset is given. A clear window, in which it stays under 1 just above the plasmon, is looked for only where the plasmon lies under 5 eV.", "At 633 nm, by axis, ε is −14 + 11i along a, 3.8 + 11i along b and −14 + 12i along c. Depending on the polarisation, it reflects 74% along a, 39% along b and 72% along c, a contrast of 35 points.", "The absorption of a small sphere of it in water has no strong, clear peak between 0.5 and 5 eV, but rises to 92 μm² per μm³ by 5 eV. The sphere's plasmon needs ε₁ near −3.5 and a small ε₂.", "From 1.69 eV to 3.58 eV, ε₁ is negative for one polarisation and positive for another. But to count as hyperbolic it has to be larger in size than ε₂ in both, and no such range is 0.05 eV wide. Within that stretch it comes nearest at 2.24 eV, where ε is −6.3 + 9.0i along a, 7.5 + 12i along b and −6.4 + 9.8i along c.", "The remaining notes are on the crystal's structure and ground state.", "The crystal's relaxation began in space group P2_1/m with 8 atoms in the primitive cell, and ended within 0.03 Å of the higher symmetry of space group Pmmn.", "The crystal lies 107 meV per atom above another structure of this formula, one from our own calculations in space group Pmm2."]}, "run_times": {"this_property": ["r²SCAN single point with independent-particle optics (8 atoms, 462 k-points, 61 empty bands, k·p interpolation between the k-points): 11 min on 16 vCPUs (AMD EPYC)."]}}